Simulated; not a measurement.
{"formula": "Pd5Zn2Sb", "space_group": "Fmm2", "property": "relaxed structure and formation energy", "method": {"name": "r²SCAN", "program": "dft", "known_error": "On alloys and other crystals with few anions or none in our tests, it missed measured formation enthalpies by 0.05 eV per atom and volumes by 1.5% on average. Its competing phases and elements may have used any of our builds. Put on one zero, their energies agreed within 0.13 meV per atom in nine of ten, but about one magnetic run in fifty ended in another state."}, "notes": ["A learned potential took the relaxation's first steps, and DFT finished it. No distortion of lower symmetry was looked for, except any that an order of spins or orbitals brings, so the crystal may be unstable against one.", "The values with spin–orbit coupling rest on a further run, with no atom moved. All the others leave it out.", "The hull is built from a list of measured and predicted phases of these elements, in the same method. Most of those were relaxed by a learned potential and then loosely by DFT, which in a few left the potential's cell as it was.", "In our tests the cohesive energies of 22 transition metals missed by 0.4 eV per atom on average, and a compound carries its elements' errors in proportion.", "The states at the Fermi level are averaged over about 0.1 eV.", "A label such as Pd1 counts that element's sites, in the structure's order.", "The formation energy is relative to fcc Pd (ferromagnetic in r²SCAN, unlike the real metal; the moments lower that metal by about 10 meV per Pd atom), hcp Zn and rhombohedral Sb.", "Our list of phases has no other structure of this formula, so none was compared."], "structure": {"cell": {"a": 5.662, "b": 9.204, "c": 9.407}, "sites": [["Pd", "4a", 0, 0, 0], ["Pd", "8b", 0.25, 0.25, 0.0621], ["Pd", "8d", 0.2421, 0, 0.2548], ["Zn", "8c", 0, 0.2376, 0.8072], ["Sb", "4a", 0, 0, 0.5078]], "relaxed_in": "r²SCAN", "before_relaxation": {"source": "a calculated one from the Alexandria database", "space_group": "Cm", "cell": {"a": 5.721, "b": 9.306, "c": 5.54, "beta": 121.07}, "sites": [["Pd", "2a", 0, 0, 0], ["Pd", "2a", 0.002, 0, 0.5031], ["Pd", "2a", 0.4912, 0, 0.5149], ["Pd", "4b", 0.3069, 0.2517, 0.1231], ["Zn", "4b", 0.3018, 0.2635, 0.6146], ["Sb", "2a", 0.498, 0, 0.0162]]}}, "values": {"formation_energy_eV_per_atom": -0.408, "energy_above_hull_meV_per_atom": 107, "cohesive_energy_eV_per_atom": 3.66, "band_gap_eV": 0.0, "states_at_fermi_level_per_eV_per_atom": 0.35, "unenhanced_sommerfeld_coefficient_mJ_per_K2_per_mol_of_atoms": 0.82, "density_g_per_cm3": 10.63, "volume_Å3_per_atom": 15.32, "magnetic_order": "none", "formation_energy_with_spin_orbit_eV_per_atom": -0.403, "band_gap_with_spin_orbit_eV": 0.0, "states_at_fermi_level_with_spin_orbit_per_eV_per_atom": 0.35, "dimensions_of_bonding": 3, "is_polar": true, "nearest_neighbours_Å": {"Pd–Zn": 2.67, "Pd–Pd": 2.73, "Pd–Sb": 2.74}, "neighbours": {"Pd1": "8 Pd (2 at 2.73 and 6 at 2.76 Å), 2 Sb at 2.83 Å and 2 Zn at 2.84 Å [anticuboctahedron]", "Pd2": "4 Zn (2 at 2.71 and 2 at 2.79 Å), 2 Sb at 2.75 Å and 6 Pd (2 at 2.76, 2 at 2.83 and 2 at 2.93 Å) [anticuboctahedron]", "Pd3": "4 Zn (2 at 2.67 and 2 at 2.82 Å), 6 Pd at 2.73 to 2.93 Å and 2 Sb at 2.74 and 2.75 Å [anticuboctahedron]", "Zn": "9 Pd at 2.67 to 2.84 Å, 2 Zn at 2.84 Å and 1 Sb at 3.07 Å [anticuboctahedron]", "Sb": "10 Pd (2 at 2.74, 6 at 2.75 and 2 at 2.83 Å) and 2 Zn at 3.07 Å [anticuboctahedron]"}, "lowest_mixture_of_other_formulas": [{"formula": "Pd8Sb3", "space_group": "R-3c", "share_of_atoms": 0.458, "formation_energy_eV_per_atom": -0.45, "structure_is_from": "the Materials Project"}, {"formula": "PdZn", "space_group": "P4/mmm", "share_of_atoms": 0.375, "formation_energy_eV_per_atom": -0.596, "structure_is_from": "the Materials Project"}, {"formula": "Pd5Zn3", "space_group": "Pbam", "share_of_atoms": 0.167, "formation_energy_eV_per_atom": -0.512, "structure_is_by_analogy": true}], "energy_above_that_mixture_meV_per_atom": 107}, "notes_on_the_results": {"notes": ["The crystal's relaxation began in space group Cm with 8 atoms in the primitive cell, and ended within 0.03 Å of the higher symmetry of space group Fmm2.", "No lower state came from starting with parallel spins."]}, "run_times": {"relaxation_and_ground_state": ["The learned potential PET-MAD, first guess at the structure, which DFT may not use (8 atoms): 9 s on 4 vCPUs (AMD EPYC).", "r²SCAN single point, 4 runs (8 atoms): from 14 s (72 k-points, spin-polarised) to 40 s (256 k-points, spin-polarised, light settings) on 4 vCPUs (Intel Xeon), summing to 1.9 min.", "r²SCAN relaxation, 2 runs (8 atoms): 19 s (9×9×9 k-mesh, 5 steps) and 45 s (7×7×7 k-mesh, 11 steps) on 16 vCPUs.", "r²SCAN single point with band energies (8 atoms, 360 k-points, bands at 476 k-points): 40 s on 16 vCPUs (Intel Xeon).", "r²SCAN single point with density of states (8 atoms, 150 k-points, 1,200-point k-mesh for the density of states): 14 s on 16 vCPUs (Intel Xeon).", "r²SCAN+SOC single point with density of states (8 atoms, 150 k-points, 1,200-point k-mesh for the density of states): 35 s on 16 vCPUs (AMD EPYC).", "Together these used 49 vCPU-minutes."]}}